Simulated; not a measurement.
{"formula": "ScMgHf2N", "space_group": "P4/mmm", "property": "plasma frequency and Fermi velocity", "method": {"name": "r²SCAN", "program": "The DFT code and BoltzTraP2 26.3.1", "known_error": "In our tests on 28 metals, its plasma frequencies missed the measured ones by 13% in the median and were mostly too high, most of all in the magnets Fe and FeSn, at 1.7 and 2.6 times the measured."}, "notes": ["BoltzTraP2 interpolated the bands from 224 irreducible k-points. The sums over the Fermi surface are at 300 K, without spin–orbit coupling. The plasma frequency is Drude's, unscreened. All electrons are taken to have one mean free path λ, which isn't calculated. Correlations that make electrons heavier are left out."], "structure": {"cell": {"a": 4.447, "c": 4.491}, "sites": [["Sc", "1a", 0, 0, 0], ["Mg", "1c", 0.5, 0.5, 0], ["Hf", "2e", 0, 0.5, 0.5], ["N", "1b", 0, 0, 0.5]], "relaxed_in": "r²SCAN", "starting_structure": "a calculated one from the Alexandria database"}, "values": {"plasma_frequency_eV": 4.05, "rms_fermi_velocity_1e5_m_per_s": 4.95, "resistivity_times_mean_free_path_1e-16_ohm_m2": 14.9, "lowest_plasma_frequency_eV": 3.97, "highest_plasma_frequency_eV": 4.2, "resistivity_times_mean_free_path_along_best_axis_1e-16_ohm_m2": 14.0, "resistivity_times_mean_free_path_along_worst_axis_1e-16_ohm_m2": 15.4}, "ground_state": {"method": "r²SCAN", "program": "dft", "energy_above_hull_meV_per_atom": 110, "magnetic_order": "none"}, "notes_on_the_results": {"notes": ["The plasma frequency is 3.97 eV in the ab plane and 4.20 along c, with a root mean square of 4.05. On their own k-mesh, these sums have 0.45 states per eV and atom at the Fermi level.", "The resistivity times λ is 15.4 × 10⁻¹⁶ Ω m² in the ab plane and 14.0 along c, with a harmonic mean of 14.9."]}, "run_times": {"this_property": ["r²SCAN single point with band energies, 3 runs (5 atoms, 490 k-points): from 10 s (bands at 224 k-points) to 19 s (bands at 100 k-points) on 4 vCPUs, summing to 47 s.", "BoltzTraP2, band interpolation and Boltzmann transport, 2 runs (5 atoms, 3 bands): 4 s (100 irreducible k-points) and 4 s (224 irreducible k-points) on 4 vCPUs (Intel Xeon).", "Together these used 3.7 vCPU-minutes."]}}